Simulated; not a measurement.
{"formula": "RbBiCr4O14", "space_group": "P2_1/c", "property": "point defect", "of": {"defect": "Bi vacancy"}, "method": {"name": "r²SCAN supercell at one k-point, searched from several starting structures in PBEsol, corrected for its size, and set against HSE06's band edges", "program": "VASP 6.6.1, with our DFT code for the band edges and the permittivity, and pydefect 0.10.1 for the correction"}, "notes": ["Charges from +3 to −3 were calculated, in a supercell of 160 atoms whose images lie 12.0 Å apart. There, at one mean-value k-point, away from Γ, VASP relaxed 74 defect structures with PBEsol, and then, with r²SCAN, the best at each charge that the defect held. A relaxation stops, often at its first step in the second functional, once it is predicted to gain under 4 meV more in the first or 8 meV in the second, and that gain is counted. One that runs out of steps may have up to 50 meV left. The size correction (after Kumagai and Oba) uses a static permittivity of 8 to 22 by axis.", "Only the nearest neighbours are listed, so longer bonds may be left out. In such a compound of Bi and Cr, HSE06's gap may be too wide as well as too narrow, and the levels' depths err with it. The edges' error also passes into the formation energies of charged states, and of those with a shallow or localised carrier."], "caution": "Some of these results are doubtful; see the notes after them.", "values": {"host_band_gap_eV": 3.42, "stable_charges": [3, 1, -1, -3], "transition_levels": [{"charges": "+3/+1", "above_valence_band_eV": 0.71, "below_conduction_band_eV": 2.71}, {"charges": "+1/-1", "above_valence_band_eV": 1.49, "below_conduction_band_eV": 1.94}, {"charges": "-1/-3", "above_valence_band_eV": 1.59, "below_conduction_band_eV": 1.83}], "formation_energy_with_fermi_level_at_valence_band_top_eV": {"+3": 0.99, "+2": 1.86, "+1": 2.41, "0": 4.01, "-1": 5.39, "-3": 8.56}, "formation_energy_with_fermi_level_in_mid_gap_eV": 3.43, "growth_for_these_energies": {"chemical_potentials_from_elements_at_0_K_eV": {"Bi": -4.17}, "in_equilibrium_with": ["solid Bi₂Cr₄O₁₅", "solid RbCr₃O₈ from the Materials Project", "solid RbBiCr₂O₈ from the Materials Project"]}, "capture_of_a_carrier": {"charge_before": 1, "captures": "electron", "zero_phonon_line_eV": 1.83, "relaxation_energy_eV": 1.02, "mean_phonon_energy_meV": null, "huang_rhys_factor": null, "classical_barrier_to_nonradiative_capture_eV": null, "emission_peak_if_radiative_eV": 0.81, "emission_width_at_300_K_eV": 0.6}}, "structure": {"cell": {"a": 8.88, "b": 17.04, "c": 8.3, "beta": 91.71}, "sites": [["Rb", "4e", -0.0029, 0.1234, 0.2639], ["Bi", "4e", 0.4913, 0.1245, 0.2911], ["Cr", "4e", 0.2341, 0.0518, 0.6315], ["Cr", "4e", 0.2695, 0.7033, 0.8377], ["Cr", "4e", 0.2846, 0.1845, 0.9159], ["Cr", "4e", 0.2984, 0.5589, 0.5871], ["O", "4e", 0.0566, 0.0476, 0.6387], ["O", "4e", 0.1267, 0.7066, 0.9466], ["O", "4e", 0.126, 0.2217, 0.8736], ["O", "4e", 0.1637, 0.5176, 0.4907], ["O", "4e", 0.2243, 0.6444, 0.6706], ["O", "4e", 0.2794, 0.1, 0.4705], ["O", "4e", 0.3035, 0.5369, 0.1335], ["O", "4e", 0.2933, 0.1607, 0.1086], ["O", "4e", 0.308, 0.7071, 0.2755], ["O", "4e", 0.3096, 0.1007, 0.7994], ["O", "4e", 0.3663, 0.5016, 0.7269], ["O", "4e", 0.4099, 0.6643, 0.9348], ["O", "4e", 0.4172, 0.2449, 0.8711], ["O", "4e", 0.4299, 0.5839, 0.4642]], "relaxed_in": "r²SCAN", "starting_structure": "a measured one from the Crystallography Open Database"}, "ground_state": {"method": "r²SCAN", "program": "our DFT code", "energy_above_hull_meV_per_atom": 1, "magnetic_order": "none"}, "notes_on_the_results": {"notes": ["Aligned by the mean electrostatic potential, HSE06's valence-band top lies 0.57 eV below r²SCAN's, and its conduction-band bottom 0.41 eV above r²SCAN's, whose gap is 2.44 eV with the supercell's settings. These values leave out spin–orbit coupling, which narrows the ground state's gap by 0.06 eV. Unless it is said below, a deep level stays put while those edges move, so its depth changes by that edge's shift.", "The level (+3/+1) takes more than one electron at once (negative U), and there the charge +2 lies 0.16 eV higher. The level (+1/−1) takes more than one electron at once (negative U), and there the charge 0 lies 0.11 eV higher. The level (−1/−3) takes more than one electron at once (negative U), and there the charge −2 lies 0.12 eV higher with its hole self-trapped (and its self-interaction taken out).", "At a charge of −3, its 8 nearest O (at first 2.35 to 2.51 Å away) move by up to 0.7 Å outwards and 0.1 Å inwards. At a charge of −1, one O atom nearby moves 1.4 Å towards the site, and then has 1 O at 1.37 Å, while 7 other O atoms move 0.8 to 1.3 Å. At a charge of +1, one O atom nearby moves 2.6 Å, into the empty site, and then has 2 O at 1.39 to 1.46 Å, while one other O atom moves 2.2 Å towards the site. At a charge of +3, one O atom nearby moves 1.2 Å, and then has 1 O at 1.41 Å, while 11 other O atoms move 0.6 to 1.0 Å, and 6 atoms have between them formed 3 O–O bonds of 1.41 Å.", "By these energies the crystal can't form from O₂ at 1000 K and 1 bar (−1.10 eV for O), so the growth that needs the least of that gas is taken, whether or not it is the best.", "At a charge of +1 the defect can capture an electron from the conduction-band bottom, which frees 1.83 eV. The atoms then rearrange, by 26.7 amu^½ Å in mass-weighted distance, and give 1.02 eV to phonons, so the emission peaks at 0.81 eV. Of that relaxation, 0.22 eV is the correction for the cell's size, mostly for the ions' polarisation beyond it. The motion and its forces are only those within the cell. An atom moves by 1.5 Å or more, so that distance is too long if a like site lies nearer. By the forces that set off that motion, the phonons' mean energy is 43 meV, and so the Huang–Rhys factor is 24. That makes the band 0.49 eV wide at half its height in the cold, and 0.60 eV at 300 K. The two states' parabolas cross 0.16 eV up, which is the classical barrier to capture without light. Any error in HSE06's gap passes into these energies. This capture is at the level (+1/0), 1.59 eV above the valence-band top and 1.83 eV below the conduction-band bottom. That isn't among the levels above, since the state at a charge of 0 misses being stable by 0.11 eV where it comes nearest. In that state, with one unpaired electron and 77% of the atoms' spin on two O, one O atom nearby moves 1.5 Å towards the site, and then has 1 Cr at 1.58 Å, while 7 other O atoms move 0.8 to 1.5 Å, and two O have formed a bond of 1.30 Å. One pair of parabolas doesn't describe so long a move, so the phonons' energy, the Huang–Rhys factor and the barrier can't be trusted. The electron is taken from its band's edge, though by this method it first traps itself in this crystal, by 0.63 eV, which would lower the zero-phonon line by as much. In our tests in GaN, this method's emission peaks were 0.15 to 0.9 eV too low.", "At a charge of −1 at least one starting structure didn't settle, or rearranged the whole cell, and is left out. At a charge of −1 or above, the vacancy's holes can bond the anions around it in many ways. So further starting structures brought those anions together, or moved one towards the empty site. The most promising new structures, if any, were also relaxed in r²SCAN, and count where it finds them clearly lower. A still lower one isn't ruled out.", "With the Fermi level at the valence-band top, the formation energy is 7.09 eV at a charge of −2. By these runs that charge is never stable.", "With the Fermi level less than 0.57 eV below the conduction-band bottom its energy is below zero, so it would form until it had pushed the Fermi level back.", "The remaining notes are on the crystal's structure and ground state.", "Without spin–orbit coupling, a wide gap in r²SCAN of an oxide of Bi is typically within about 10% of the measured edge of absorption."], "on_the_method": {"known_error": "This sort of defect wasn't checked systematically, but donors' levels deeper than 0.1 eV were 0.4 eV from measured ones on average, and anion vacancies' 0.6 eV; formation energies were 0.5 eV off for Schottky and Frenkel pairs, nearly all in halides, and a like calculation of neutral oxygen vacancies was 0.8 eV off."}}, "run_times": {"this_property": ["Our DFT code, r²SCAN single point (80 atoms, 8 k-points): 13 s on 16 vCPUs (AMD EPYC).", "Our DFT code, HSE06 single point with band energies (80 atoms, 4 k-points, bands at 3 k-points): 6.7 min on 32 vCPUs (AMD EPYC).", "Our DFT code, r²SCAN single point with band energies (80 atoms, 16 k-points, bands at 4 k-points): 65 s on 16 vCPUs (Intel Xeon).", "Our DFT code, r²SCAN DFPT Γ-point phonons, permittivity and Born charges with their ground state (80 atoms, 18 k-points, further k-points of its own for the field's response): 21 min on 16 vCPUs (AMD EPYC).", "pydefect, finite-size charge corrections, 91 runs: 2 to 13 s each on 4 vCPUs, summing to 4.4 min.", "Its runs, timed or not, include those on the perfect crystal, and any on an element, but not those behind its hull of competing phases."]}}